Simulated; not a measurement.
{"formula": "Rb2PbZnCl6", "space_group": "R-3", "property": "spin–orbit splittings at the band edges", "method": {"name": "r²SCAN with spin–orbit coupling", "program": "dft", "known_error": "In our tests on 11 semiconductors with no atom heavier than tellurium, r²SCAN's split-off energies were typically 5% under the measured ones (in Carrier and Wei, arXiv:cond-mat/0403409), while its gaps are usually too narrow, and its spin splittings have had only one test against measurement (Sakano et al., arXiv:1205.3005)."}, "notes": ["The bands, and so the gap, were made self-consistent with spin–orbit coupling, with no atom moved.", "The crystal has an inversion, which with time reversal keeps every level twofold, so no band's spins are split.", "Coordinates of k are in the reciprocal axes of the conventional cell.", "The remaining notes are on the crystal's structure and ground state.", "Without spin–orbit coupling, the gap in r²SCAN+rVV10 of a halide of Tl or Pb is typically about 10% too narrow.", "With spin–orbit coupling a gap in r²SCAN+rVV10 is usually too narrow, so it needn't be nearer the real one than the gap without."], "structure": {"cell": {"a": 7.461, "c": 17.59}, "sites": [["Rb", "6c", 0, 0, 0.2535], ["Pb", "3a", 0, 0, 0], ["Zn", "3b", 0, 0, 0.5], ["Cl", "18f", 0.0285, 0.4553, 0.2459]], "relaxed_in": "r²SCAN+rVV10", "starting_structure": "a calculated one from the Alexandria database"}, "values": {"r²SCAN_gap_without_the_coupling_eV": 3.23, "r²SCAN_gap_with_the_coupling_eV": 2.95, "valence_top_at": "zone-boundary point k = (0, 0.5, 1)", "conduction_bottom_at": "zone-boundary point k = (0.5, 0, 0.5)", "valence_spin_splitting_meV": 0, "valence_spin_splitting_coefficient_α_eV_Å": 0, "conduction_spin_splitting_meV": 0, "conduction_spin_splitting_coefficient_α_eV_Å": 0}, "ground_state": {"method": "r²SCAN+rVV10", "program": "dft", "energy_above_hull_meV_per_atom": 52, "magnetic_order": "none"}, "notes_on_the_results": {"notes": ["Without the coupling, neither edge is a threefold level that lies clear of the other bands, so no split-off energy is given."]}, "run_times": {"this_property": ["r²SCAN single point, 2 runs (10 atoms): 12 s (50 k-points) and 13 s (5×5×5 k-mesh) on 4 vCPUs (Intel Xeon).", "r²SCAN single point with band energies, 4 runs (10 atoms, 50 k-points): from 9 s (bands at 15 k-points) to 23 s (bands at 42 k-points) on 4 vCPUs (Intel Xeon), summing to 55 s.", "r²SCAN+SOC single point with band energies (10 atoms, 50 k-points, with a search for the band edges over many further k-points): 18 s on 16 vCPUs (Intel Xeon).", "Together these used 10 vCPU-minutes."]}}